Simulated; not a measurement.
{"formula": "LiTaO2", "space_group": "P6_3/mmc", "property": "Bader charges", "method": {"name": "r²SCAN, with Bader's analysis of the density", "program": "our DFT code", "known_error": "In our tests on over 100 crystals, our DFT code's and VASP's mean charges of an element differed by 0.01 e in the median, and by about 0.3 e at most, in perchlorates, where our DFT code's match a calculation with all the electrons."}, "notes": ["A Bader charge is not an oxidation state: in a salt it's usually smaller, and in an alloy it also counts how the atoms share the space.", "Our own script averages the atoms' charges, and gives any maximum of the density on a bond between two like atoms of a non-metal or metalloid to those atoms.", "The values leave out spin–orbit coupling.", "The remaining notes are on the crystal's structure and ground state.", "The gap in r²SCAN is typically 20 to 30% too narrow, by our tests.", "With spin–orbit coupling a gap in r²SCAN is usually too narrow, so it needn't be nearer the real one than the gap without."], "values": {"mean_charges_e": {"Li": 0.91, "Ta": 1.85, "O": -1.38}, "mean_basin_volumes_Å3": {"Li": 2.9, "Ta": 11.3, "O": 11.9}}, "structure": {"cell": {"a": 2.891, "c": 10.481}, "sites": [["Li", "2a", 0, 0, 0], ["Ta", "2c", "1/3", "2/3", 0.25], ["O", "4f", "1/3", "2/3", 0.6227]], "relaxed_in": "r²SCAN", "starting_structure": "a calculated one from the Alexandria database"}, "ground_state": {"method": "r²SCAN", "program": "our DFT code", "energy_above_hull_meV_per_atom": 0, "magnetic_order": "none"}, "run_times": {"this_property": ["Our DFT code, r²SCAN single point with Bader charges (8 atoms, 676 k-points): 9 s on 4 vCPUs (AMD EPYC)."]}}